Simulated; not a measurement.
{"formula": "CuMg30FeO32", "space_group": "P4/mmm", "property": "magnetic ground state among collinear orders", "method": {"name": "r²SCAN+U (U = 2.5 eV on Fe)", "program": "dft", "known_error": "On oxides and halides with a U in our tests, it told rightly whether a magnet has a net moment or is an antiferromagnet in 158 of 184, missed measured ordered moments by 0.3 μB on average, and gave an order to 10 of 11 that really have none. Its competing phases and elements may have used any of our builds. Put on one zero, their energies agreed within 0.13 meV per atom in nine of ten, but about one magnetic run in fifty ended in another state."}, "notes": ["The moments are spins alone, and a site's is that within a sphere whose radius is about 0.4 of its atom's shortest bond.", "A label such as O1 counts that element's sites, in the structure's order.", "r²SCAN binds monovalent Cu in oxides too weakly against divalent Cu and the metal, by about 0.1 eV for each Cu atom in our test against measurement. So it makes Cu₂O unstable against CuO and Cu, though the real one is stable."], "caution": "Some of these results are doubtful; see the notes after them.", "structure": {"cell": {"a": 8.408, "c": 8.449}, "sites": [["Cu", "1a", 0, 0, 0], ["Mg", "1c", 0.5, 0.5, 0], ["Mg", "1d", 0.5, 0.5, 0.5], ["Mg", "2e", 0, 0.5, 0.5], ["Mg", "2f", 0, 0.5, 0], ["Mg", "4j", 0.2494, 0.2494, 0], ["Mg", "4k", 0.2497, 0.2497, 0.5], ["Mg", "8s", 0.2495, 0, 0.251], ["Mg", "8t", 0.2499, 0.5, 0.2502], ["Fe", "1b", 0, 0, 0.5], ["O", "2g", 0, 0, 0.2618], ["O", "2h", 0.5, 0.5, 0.249], ["O", "4i", 0, 0.5, 0.2473], ["O", "4l", 0.247, 0, 0], ["O", "4m", 0.2588, 0, 0.5], ["O", "4n", 0.2492, 0.5, 0], ["O", "4o", 0.2511, 0.5, 0.5], ["O", "8r", 0.2495, 0.2495, 0.2495]], "relaxed_in": "r²SCAN+U (U = 2.5 eV on Fe)", "starting_structure": "a calculated one from the Materials Project"}, "values": {"magnetic_order": "ferromagnetic", "kind_of_order_is_decided_in_this_method": false, "net_moment_μB_per_formula_unit": 5.0, "magnetisation_T": 0.098, "site_moments_μB": {"Cu": 0.67, "Fe": 3.39, "O1": 0.05, "O4": 0.07, "O5": 0.04}, "list_of_orders": [{"order": "spins opposed in none of the Cu–Fe pairs at 4.22 Å and all of the Cu–Cu pairs at 8.41 Å", "energy_meV_per_magnetic_atom": -0.2}, {"order": "spins opposed in none of the Cu–Fe pairs at 4.22 Å and half of the Cu–Cu pairs at 8.41 Å", "energy_meV_per_magnetic_atom": -0.1}, {"order": "parallel spins", "energy_meV_per_magnetic_atom": 0}, {"order": "Cu opposed to Fe (spins opposed in all of the Cu–Fe pairs at 4.22 Å and none of the Cu–Cu pairs at 8.41 Å)", "energy_meV_per_magnetic_atom": 3.3}]}, "ground_state": {"method": "r²SCAN+U", "program": "dft", "energy_above_hull_meV_per_atom": 20}, "notes_on_the_results": {"notes": ["By their coarse meshes of k-points, the list's energies can be several meV off.", "The magnetic order is undecided, since the lowest states are too close to rank with confidence. One of them has opposed spins and no net moment, and the values are for another. The pairs that O bridges at over 140° are Cu–O–Fe at 4.22 Å (180°).", "No state is clearly lower than this one, of those found from ten collinear starts. The list's distances and energies, per Cu or Fe atom, are from rougher runs with fewer k-points, on the structure relaxed from parallel spins. With the full k-points, and relaxed only where that promised a gain, the best other state lies 0.2 meV per Cu or Fe atom lower. That is so slight that parallel spins are shown by convention. The list leaves out further states, from +1.7 up.", "The electrons with a U may settle in several states, and this is the lowest that a search found in this cell.", "The crystal has moments on Cu, which has no U, and in our tests on such compounds so narrow a gap in r²SCAN+U was typically a seventh of HSE06's."]}}